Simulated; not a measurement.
{"formula": "ScNiGe", "space_group": "Pnma", "property": "barrier to an atom's migration", "of": {"atom": "Ge", "mechanism": "interstitial", "path": "the easiest"}, "method": {"name": "r²SCAN in a supercell, on paths from nudged elastic bands in the learned potential PET-MAD", "program": "The DFT code, with UPET 0.3.1 and ASE 3.30 for the paths", "known_error": ""}, "notes": ["The barrier is the least energy, above the lowest form of one isolated interstitial, at which the hops that were found join into an endless path. The energy to make the interstitial, its binding to other defects, and zero-point motion are left out.", "The supercell has 48 atoms and repeats every 9.6 Å, with the crystal's lattice held. The interstitial is neutral, since the crystal is a metal.", "The potential's own figures and the hops' lengths come from structures that the learned potential PET-MAD relaxed and DFT didn't. The potential was trained on r²SCAN.", "The search follows a limited number of forms and hops, and can miss a lower path.", "Fixed settings of the search for hops, unless a run says otherwise: BFGS relaxes the defect's forms to 0.015 eV/Å or for 150 steps, whichever comes first. Each hop is first relaxed halfway along, in up to 5 of the roomiest ways past the atoms in between. Only hops that may bear on a barrier, and a few more, get a band, by one of those ways. Another way gets one only if its middle lies below that band's top, so a lower way can be missed. A band starts with 5 to 9 images between its ends, and has springs of 1 eV/Å² and the improved tangent. FIRE moves it to 0.3 eV/Å or for 25 steps, and then, with its top image climbing and looser limits for the others, to 0.04 eV/Å or for 80 steps. A band that passes a resting place is split there. A top image that hasn't settled is then moved on its own, by BFGS. A hop is given up if its ends relax to other places, if over 0.12 eV/Å is left on its top image, or if an atom jumps over 2.2 Å between images. In a larger cell BFGS relaxes each form and saddle to 0.01 eV/Å or for 110 steps, with a saddle kept from moving along its unstable mode, or along its band if none is found. It counts as lost there if its fastest atom's distance to one of its 4 nearest neighbours changes by over 0.3 Å. Any band still running 120 minutes into the search is stopped, and so is any relaxation at 180 minutes.", "Fixed settings of the denser bands in PET-MAD: up to 12 hops that still have no saddle, and may decide the easiest path or the barrier that was asked for, get such bands from two starts, and keep the lower. Those have 7 to 35 images between their ends, whatever number the run has set, and springs of 5 eV/Å². FIRE moves them whole for up to 250 steps, and only then do their top images climb, by BFGS. They are given up 220 minutes into the search, and in this potential the search's other two limits on time are 180 minutes longer than usual.", "Fixed settings of DFT's correction of a hop: it takes up to 10 quasi-Newton steps, which start from the potential's force constants and move no atom over 0.2 Å. They end once the next is predicted to change the energy by under 0.02 eV, or 0.06 after the last that is allowed, and that change is added. A saddle whose first forces reach 0.15 eV/Å (rms) is also tested by a step off it, if any step is left."], "caution": "Some of these results are doubtful; see the notes after them.", "structure": {"cell": {"a": 6.464, "b": 4.064, "c": 7.034}, "sites": [["Sc", "4c", 0.0063, 0.25, 0.2078], ["Ni", "4c", 0.3126, 0.25, 0.9207], ["Ge", "4c", 0.2044, 0.25, 0.5927]], "relaxed_in": "r²SCAN", "starting_structure": "a calculated one from the Materials Project"}, "values": {"barrier_eV": 1.22, "path_crosses_the_crystal": "along b", "hops_calculated_in_DFT": [{"between": "form B and form B", "atoms_move_by_Å": [2.05, 0.83, 0.83], "saddle_above_the_lowest_form_eV": 1.22}, {"between": "form B and form C", "atoms_move_by_Å": [2.06, 0.83], "saddle_above_the_lowest_form_eV": 1.22}, {"between": "form C and form A", "atoms_move_by_Å": [2.45, 2.05], "saddle_above_the_lowest_form_eV": 1.29}, {"between": "form B and form A", "atoms_move_by_Å": [2.47, 2.05, 0.83], "saddle_above_the_lowest_form_eV": 1.29}, {"between": "form C and form C", "length_Å": 2.06, "saddle_above_the_lowest_form_eV": 1.31}, {"between": "form B and form A", "atoms_move_by_Å": [2.13, 1.56], "saddle_above_the_lowest_form_eV": 1.96}], "energy_above_the_lowest_form_eV": {"form C": 0.0, "form B": 0.0, "form A": 0.1}, "neighbours_of_the_atom_that_moves_farthest": {"at_the_limiting_saddle": "2 Ni at 2.27 Å and 2 Ge at 2.37 to 2.50 Å", "nearest_other_atom_there": "Sc at 2.59 Å"}, "by_the_learned_potential_alone": {"barrier_without_size_correction_eV": 1.13, "energies_along_the_limiting_hop_without_size_correction_eV": [0.06, 0.33, 0.84, 1.13, 0.86, 0.35, 0.08], "limiting_hop_bows_by_Å": 0.3}}, "ground_state": {"method": "r²SCAN", "program": "dft", "energy_above_hull_meV_per_atom": 0, "magnetic_order": "none"}, "notes_on_the_results": {"notes": ["As the potential relaxes it in this supercell, without DFT, the interstitial can rest in several forms. Form A is at (0.17, 0.25, 0.88), with 1 Ni at 2.20 Å, 3 Ge at 2.35 to 2.70 Å and 3 Sc at 2.63 Å (1 atom of Ni has moved 1.3 Å). Form B, which is 0.06 eV higher, is a pair of Ge atoms 2.38 Å apart, in place of one on a site of Ge (1 atom of Ni has moved 1.1 Å). Form C, which is 0.06 eV higher, is at (0.02, 0.75, 0.49), with 3 Ni at 2.24 to 2.41 Å, 3 Ge at 2.36 to 2.52 Å and 3 Sc at 2.60 to 2.77 Å (1 atom of Ni has moved 1.1 Å).", "The potential's figures are counted from its own lowest form, which it puts 0.06 eV below the one that is lowest in r²SCAN.", "The barrier isn't corrected for the strain between the defect and its periodic copies, which is often worth 0.1 eV. The potential's correction, from a cell of 288 atoms (16.8 Å), wasn't applied, since its energies shift there against each other by up to 0.42 eV, which is more than strain would explain, so the cell's size may matter more than usual. The potential's own barrier is about the same in both cells, at 1.13 and 1.14 eV.", "On the potential's interstitial and saddle, r²SCAN found forces of 0.11 eV/Å (rms). Relaxing them in r²SCAN moved atoms by up to 0.10 Å. That took 1 step for the interstitial and 1 step for the saddle.", "Of 29 candidate hops, the potential has a finished band for 20. The search dropped 5 of the 29 beforehand, for lying over about 5 eV halfway or for sliding to another resting place. With no correction for the cell's size, it has the limiting hop's top at 1.13 eV. The lowest hops that this calculation left to the potential are one from form B to form A, in which 2 atoms move together, by 2.19 and 1.56 Å, with its top at 0.44 eV; one from form B to form A, in which 2 atoms move together, by 2.62 and 1.56 Å, at 1.52 eV; one from form C to form A, in which 2 atoms move together, by 2.64 and 1.58 Å, at 1.52 eV. Those with no finished band include one from form B to form C, of 0.83 Å in the ac plane, whose roughly relaxed middle lies at 0.11 eV.", "No barrier is given for all three directions, since one candidate hop's saddle wasn't reached or wasn't sought, and the learned potential's rough energy halfway along it, 0.11 eV in this supercell, leaves open that this hop gives a lower path, once 0.05 eV is allowed for that energy's error.", "In the supercell the potential has 1.13 eV for the saddle that limits its own easiest path, and on the same structures, with no atom moved, a second potential, PET-OMat, has 0.99 eV.", "The remaining notes are on the crystal's structure and ground state.", "Learned potentials relaxed some other structures of this formula and put them higher, and DFT didn't calculate them, so one may still be lower."]}, "run_times": {"this_property": ["The learned potential PET-MAD, relaxations and nudged elastic bands for an interstitial's hops, then single points of the smaller cell in PET-OMat (49 atoms, at least 20 paths, minima and saddles relaxed again with 289 atoms): 99 min on 16 vCPUs (AMD EPYC).", "The learned potential PET-MAD, finite-difference Hessian to precondition DFT's steps, 9 runs (49 atoms): 28 to 36 s each on 4 vCPUs (Intel Xeon), summing to 4.7 min.", "r²SCAN single point, 21 runs (49 atoms, 75 k-points): 76 s to 4.4 min each on 16 vCPUs, summing to 42 min.", "Together these used 38 vCPU-hours."]}}